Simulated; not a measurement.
{"formula": "CaZn2", "space_group": "P6_3/mmc", "property": "dilute substitutional solute", "of": {"solute": "Al"}, "method": {"name": "r²SCAN supercell, relaxed in a fixed cell and corrected for its strain", "program": "dft", "known_error": "In pure non-magnetic metals, plain r²SCAN missed 22 measured heats of solution by 0.13 eV on average and up to 0.5, 32 changes of volume by 0.6 Å³ and up to 3.8, with transition metals' the worst, and 18 bindings with a vacancy by 0.07 eV and up to 0.2, and all three heats at saturation were 0.3 to 0.7 eV too high; no compound was checked."}, "notes": ["One atom of Al took the place of one of Zn or Ca in a supercell of 48 atoms that repeats every 10.4 Å, and the atoms were relaxed in the fixed cell. Each of three unlike sites was calculated.", "An element's sites are numbered in the order in which the structure lists them.", "The remaining notes are on the crystal's structure and ground state.", "A real form can lie above another if it is made at high pressure or temperature. DFT can also misrank two forms, as r²SCAN puts rutile above anatase, and hcp Co above bcc."], "caution": "The crystal's structure or ground state is in some doubt; see the notes after the results.", "values": {"replaces": "Zn", "site": ["Zn", "2a", 0, 0, 0], "heat_of_solution_from_its_element_eV": -0.54, "chemical_potential_of_the_replaced_atom_for_that_heat_from_its_element_eV": -0.34, "heat_of_solution_at_saturation_eV": 0.01, "change_of_volume_Å3_per_solute_atom": 2.6}, "structure": {"cell": {"a": 5.534, "c": 8.808}, "sites": [["Ca", "4f", "1/3", "2/3", 0.0577], ["Zn", "2a", 0, 0, 0], ["Zn", "6h", 0.8351, 0.6702, 0.25]], "relaxed_in": "r²SCAN", "starting_structure": "a calculated one from the Materials Project"}, "ground_state": {"method": "r²SCAN", "program": "dft", "energy_above_hull_meV_per_atom": 21, "magnetic_order": "none"}, "notes_on_the_results": {"notes": ["Its heat of solution on Zn1 is −0.54 eV, counted from fcc Al (space group Fm-3m), so dissolving it gives off heat. That is for the growth of the host that favours the solute most, with a chemical potential, counted from the element at 0 K, of −0.34 eV for Zn, in equilibrium with solid Ca₂Zn₃ from Alexandria. The heat would be −0.47 eV on Zn2 and 0.49 eV on Ca, in the growth that favours each. So those differences needn't be site preferences. The Al prefers the site of Zn1 to that of Ca by 1.25 eV where the host is grown poorest in Zn, and the site of Zn1 to that of Ca by 0.92 eV where it is poorest in Ca. At saturation the heat on Zn1 is 0.01 eV, with chemical potentials, counted from the elements at 0 K, of −0.44 eV for Al and −0.23 eV for Zn, in equilibrium with solid Ca₂Zn₃Al (structure by analogy). That heat depends on how stable solid Ca₂Zn₃Al really is, for which only a predicted structure was used. With little or no cost even then, it may dissolve far beyond the dilute limit, or form a compound that isn't listed.", "With the Al on Zn1, relaxing moves the nearest atoms: 6 Zn by 0.02 Å outwards; 6 Ca by 0.01 Å outwards. The Al stays on the site, and as nearest neighbours has 6 Zn at 2.73 Å and 6 Ca at 3.25 Å. By the cell's stress and the host's bulk modulus, each atom of Al would swell the crystal by 2.6 Å³, or 14% of a mean atom's volume. This state has no moments, and no run started with one on the solute.", "On Zn2 the Al would change the volume by +2.2 Å³, and has 6 Zn at 2.70 to 2.78 Å and 6 Ca at 3.19 to 3.25 Å. On Ca it would change the volume by −13.3 Å³, and has 12 Zn at 3.05 to 3.25 Å and 4 Ca at 3.24 to 3.28 Å.", "No site between the atoms was calculated. Each cell was relaxed again after the Al had been pushed 0.3 Å off its place, so that no symmetry could hold it. That gained no more than 0.02 eV. A lower form may still have been missed. Zero-point motion and the entropy of vibrations are left out.", "The remaining notes are on the crystal's structure and ground state.", "The crystal lies 21 meV per atom above another structure of this formula, one from the Materials Project in space group Imma."]}, "run_times": {"this_property": ["Choice of a supercell: 3 s on 16 vCPUs (AMD EPYC).", "r²SCAN single point, 3 runs (12 atoms, 756 k-points): 38 to 68 s each on 4 vCPUs, summing to 2.9 min.", "r²SCAN single point, 3 runs (48 atoms, 189 k-points): 67 s to 2.1 min each on 16 vCPUs, summing to 4.7 min.", "r²SCAN relaxation in a fixed cell, 9 runs (48 atoms, 16 k-points): from 13 s (4 steps) to 87 s (5 steps) on 16 vCPUs, summing to 5.7 min.", "Together these used 3.0 vCPU-hours.", "Its runs, timed or not, include those on the perfect crystal, but not any shared ones behind its elements' energies and its competing phases."]}}